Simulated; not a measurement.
{"formula": "CrMnAlB2", "space_group": "Amm2", "property": "magnetic ordering temperature, exchange couplings and magnons", "method": {"name": "r²SCAN linear response, with a classical Monte Carlo", "program": "The DFT code and UppASD 6.0.2"}, "notes": ["The spins are turned slightly, with all the electrons free to relax, and the energy is mapped on E = −Σ J e·e over pairs of unit vectors, so a positive J favours parallel spins.", "The model leaves out anisotropy, which can hold a collinear order against a small gain.", "The Curie–Weiss temperature is much rougher than an ordering temperature, and can have the wrong sign where couplings compete.", "A coupling's neighbours are the number of such pairs that an atom of its first site has, on average.", "The remaining notes are on the crystal's structure and ground state.", "r²SCAN can give a metal moments that are too large, or that the real one lacks, and can choose the wrong order."], "caution": "Some of these results are doubtful; see the notes after them.", "structure": {"cell": {"a": 2.948, "b": 2.906, "c": 10.958}, "sites": [["Cr", "2a", 0, 0, 0], ["Mn", "2a", 0, 0, 0.2963], ["Al", "2b", 0.5, 0, 0.6484], ["B", "2b", 0.5, 0, 0.444], ["B", "2b", 0.5, 0, 0.855]], "relaxed_in": "r²SCAN", "starting_structure": "a calculated one from the Open Quantum Materials Database"}, "values": {"neel_temperature_K": null, "mean_field_temperature_K": null, "curie_weiss_temperature_K": -622, "model_keeps_the_order": false, "magnon_bandwidth_meV": null, "mean_spins_with_what_they_induce_μB": {"Cr": 0.52, "Mn": 1.78}, "chief_couplings": [{"pair": "Cr–Mn", "distance_Å": 2.66, "neighbours": 2, "spins": "half opposed", "J_meV": -18.4}, {"pair": "Cr–Mn", "distance_Å": 3.25, "neighbours": 1, "spins": "opposed", "J_meV": -17.6}, {"pair": "Cr–Mn", "distance_Å": 3.97, "neighbours": 2, "spins": "parallel", "J_meV": 4.9}, {"pair": "Cr–Mn", "distance_Å": 3.97, "neighbours": 2, "spins": "opposed", "J_meV": -0.6}, {"pair": "Cr–Cr", "distance_Å": 2.91, "neighbours": 2, "spins": "opposed", "J_meV": -8.6}, {"pair": "Cr–Cr", "distance_Å": 2.95, "neighbours": 2, "spins": "parallel", "J_meV": -5.9}, {"pair": "Mn–Mn", "distance_Å": 2.91, "neighbours": 2, "spins": "opposed", "J_meV": -8.5}, {"pair": "Mn–Mn", "distance_Å": 2.95, "neighbours": 2, "spins": "parallel", "J_meV": 9.2}, {"pair": "Mn–Mn", "distance_Å": 4.14, "neighbours": 4, "spins": "opposed", "J_meV": -20.8}, {"pair": "Mn–Mn", "distance_Å": 5.9, "neighbours": 2, "spins": "parallel", "J_meV": 13.3}]}, "ground_state": {"method": "r²SCAN", "program": "dft", "energy_above_hull_meV_per_atom": null, "magnetic_order": "antiferromagnetic"}, "notes_on_the_results": {"notes": ["In this calculation it is a metal.", "All of one atom's couplings add up to: Cr +38.7, Mn +193 meV. In such a sum each counts as positive where it favours this order. The model fades them out between 12 and 24 Å, and each sum is of the faded ones, though the chief couplings are given whole. Pairs that the crystal's symmetry relates have different couplings in this order, which no Heisenberg model on a rigid lattice would give. The couplings are therefore averaged, and then add up to: Cr +25.6, Mn +177 meV. In the model, parallel spins lie 122 meV per spin above this order, with the structure held.", "Cooled in UppASD, the model ends in a spiral or canted state, 2.0 meV per spin below this order. That gain is 3.8% of the cooled state's energy. In that state the Cr–Mn pairs at 2.66 Å that are opposed in this order have a mean cosine of −0.70, and the Cr–Cr pairs at 2.95 Å that are parallel in this order have a mean cosine of −0.30. That is for the averaged couplings. With those that were calculated, a small turn lowers this order's energy.", "In a classical Monte Carlo (UppASD) the cooled state orders at 326 K, against 590 K in mean field. Since that state isn't the collinear order that was calculated, neither of its temperatures is given as a value. Couplings from small turns may not hold so far from the calculated order, so they suggest only that turning some spins would lower it. Pairs with the small moments of Cr carry 52% of the couplings. Such moments change their size as they turn, which the model leaves out, so the temperatures are rough.", "The response is on a k-mesh of 1,008 points, with a smearing of 0.1 eV.", "A metal's distant couplings converge slowly. In our test on 142 metals of up to 16 atoms, by the force theorem, a k-mesh 1.5 times as fine, with the couplings faded out by 36 Å, changed the mean-field temperature by a median 1%. It changed those stiffnesses and magnon speeds that we would give as values by a median 3%, and one in ten by over 14%, and it reversed the order's stability against small turns in 9 of the metals.", "The remaining notes are on the crystal's structure and ground state.", "In its magnetic order, a distortion strains the crystal by up to 0.2% and shifts atoms by up to 0.01 Å, which is averaged out in the structure that is given."]}, "run_times": {"this_property": ["r²SCAN single point (10 atoms, 150 k-points, spin-polarised, light settings): 13 s on 4 vCPUs (AMD EPYC).", "r²SCAN single point with exchange couplings (10 atoms, 1,008 k-points, spin-polarised): 15 min on 8 vCPUs (Intel Xeon).", "UppASD, classical Heisenberg Monte Carlo temperature scan with the model's ground state (4 spins and 4,968 couplings per cell, supercells of some thousands of spins): 17 min on 4 vCPUs (AMD EPYC).", "Together these used 3.1 vCPU-hours."]}}